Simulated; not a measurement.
{"material": "amorphous B₇₈C₁₃H₉ at 2.095 g/cm³", "nominal_atomic_percent": {"B": 78.0, "C": 13.0, "H": 9.0}, "how_its_cells_were_made": "Learned potentials (NEPs) cooled 6 melts of about 107 atoms (starting temperature 2300 to 3000 K) at 5.6 to 21 K/ps, at the stated density. Of several coolings of each, the amorphous one of lowest energy was annealed by the learned potential PET-MAD. The amorphous ones were 6 from NEP89. VASP, in r²SCAN+rVV10 without spin, then relaxed each glass's atoms at 0 K. Springs hindered gas molecules from forming while it was hot. The density is an input. So fast a quench leaves far more dangling bonds than a real film has, and the composition may really crystallise or unmix.", "cells": 6, "density": {"method": "It's an input.", "g_per_cm3": 2.1}, "pressure": {"method": "The static pressure at that density, in r²SCAN+rVV10 by our DFT code.", "known_error": "It was within 1.5 GPa of VASP's in 19 films. It depends on the quench, and isn't a prediction of a deposited film's stress.", "gpa": -4.2}, "thermal_conductivity": {"method": "Calculated by the harmonic theory of Allen and Feldman, in r²SCAN+rVV10 without spin, by our plane-wave PAW DFT code. That relaxed each cell's atoms again at its volume, to 0.003 eV/Å, and found its force constants by perturbation theory, at 500 eV and the k-point (¼, ¼, ¼). They were interpolated to 4×4×4 wavevectors, with the long-ranged forces of the Born charges. Those forces are left out in cells 4, 5 and 6, where the filled and empty levels at that k-point, which may be a defect's, lie within 0.5 eV, and the levels there are smeared by 0.05 eV. A mode's diffusivity sums its couplings to the others by the heat flux, and we gave that sum's delta function a Gaussian's standard deviation of 2 to 2.1 meV, which is four spacings of the lower half of the modes. The modes have Bose–Einstein statistics, and the structure is frozen at every temperature. Anharmonicity, the long free paths of sound waves, any electrons' heat and a film's interfaces are left out.", "known_error": "It failed its check, and can read far too low. For 17 films of silicon nitride, silicon and carbon at room temperature, it gave a median 0.7 of the measured value, and 0.4 to 1.0 for eight in ten. It told them apart no better than one constant does. Hydrogenated silicon came out at a third of the measured value, and a bulk diamond-like carbon at under a tenth. Three carbon films read 0.8 to 1.5 at room temperature, and 0.4 to 0.9 at 100 K.", "numerical_tests": "In tests on ten networks' cells, more k-points moved the value at 300 K by 1% or less, and the Born charges' forces by up to 3%. Twice the atoms raised silicon's by 11%. VASP's force constants, with our own sum, agreed within about 1% in one cell.", "cautions": ["Some of these results are doubtful; see the notes after them."], "at_300_k_w_per_m_k": 1.32, "its_standard_error_over_the_cells": 0.03, "by_cell_at_300_k_w_per_m_k": {"1": 1.39, "2": 1.28, "3": 1.21, "4": 1.31, "5": 1.41, "6": 1.31}, "thermal_diffusivity_at_300_k_mm2_per_s": 0.547, "by_temperature_w_per_m_k": {"100 K": 0.406, "150 K": 0.696, "200 K": 0.951, "250 K": 1.16, "300 K": 1.32, "400 K": 1.53, "500 K": 1.66, "600 K": 1.74}, "notes_on_the_results": {"cautions": ["In cells 1 and 5, halving or doubling the Gaussian changes the value at 300 K by 11 to 14%.", "In every cell, halving or doubling the Gaussian changes the value at 100 K by 25 to 37%."]}}, "minimum_thermal_conductivity": {"method": "Cahill and Pohl's formula, for comparison, with the speeds of sound from Voigt's averages of VASP's r²SCAN+rVV10 elastic constants. For those a learned potential proposed how the ions follow a strain.", "known_error": "For 17 films, the value at 300 K was a median 0.75 of the measured one, and 0.55 to 1.5 for eight in ten. It told them apart no better than one constant does.", "longitudinal_and_transverse_speeds_km_per_s": [11.6, 7.21], "at_300_k_w_per_m_k": 1.9, "at_high_temperature_w_per_m_k": 3.6}, "thermodynamics": {"method": "Our harmonic sums over the same r²SCAN+rVV10 modes of our DFT code, at constant volume.", "known_error": "They weren't checked against measurements. They leave out anharmonicity, expansion, the glass transition and the configurational entropy.", "heat_capacity_j_per_g_k": {"100 K": 0.167, "150 K": 0.395, "200 K": 0.66, "250 K": 0.918, "300 K": 1.15, "400 K": 1.51, "500 K": 1.75, "600 K": 1.91}, "vibrational_entropy_at_300_k_j_per_k_and_mole_of_atoms": 6.92, "zero_point_energy_mev_per_atom": 136.0}, "vibrations": {"method": "Our sums over the same harmonic r²SCAN+rVV10 modes and Allen–Feldman diffusivities of our DFT code, with the cells pooled. A participation ratio is 1 where all atoms share a mode's energy equally.", "known_error": "They weren't checked against measurements. In four cells of various glasses, VASP's wavenumbers agreed within about 5 cm⁻¹ (root mean square). So small a cell describes the lowest band poorly, and overstates a localised mode's participation ratio.", "columns": ["per cent of the modes", "their mean diffusivity in mm²/s", "per cent of the conductivity at 300 K", "their mean participation ratio at Γ", "per cent of the infrared intensity at Γ, by the Born charges of cells 1, 2 and 3"], "by_wavenumber_per_cm": {"0 to 200": [2.9, 2.057, 22.6, 0.25, 1.5], "200 to 400": [14.7, 0.734, 35.6, 0.42, 8.4], "400 to 600": [22.6, 0.461, 26.0, 0.46, 12.8], "600 to 800": [24.0, 0.3, 12.3, 0.44, 15.2], "800 to 1000": [20.4, 0.143, 3.1, 0.29, 20.9], "1000 to 1200": [10.3, 0.051, 0.3, 0.12, 26.7], "1200 to 1400": [1.6, 0.008, 0.0, 0.03, 6.7], "1400 to 1600": [0.4, 0.012, 0.0, 0.02, 4.5], "1800 to 2000": [0.1, 0.0, 0.0, 0.01, 0.0], "2000 to 2200": [0.1, 0.0, 0.0, 0.01, 0.0], "2200 to 2400": [0.1, 0.0, 0.0, 0.01, 0.1], "2400 to 2600": [0.8, 0.001, 0.0, 0.01, 1.2], "2600 to 2800": [1.1, 0.001, 0.0, 0.01, 1.5], "2800 to 3000": [0.3, 0.0, 0.0, 0.01, 0.2], "3000 to 3200": [0.5, 0.0, 0.0, 0.01, 0.3]}}, "dielectric_response": {"method": "Perturbation theory in r²SCAN+rVV10 by our DFT code, on a shifted 2×2×2 mesh, with the ions' part from the harmonic modes at Γ. One soft mode can dominate that part in a cell, so these are medians over cells 1, 2 and 3.", "known_error": "These weren't checked against measurements, and defect levels in a quenched cell's gap can inflate them. In 16 cells the electronic constant was a median 7% above that of a method in VASP, and the static one 11%.", "electronic_dielectric_constant": 11.4, "static_dielectric_constant": 14.7, "mean_born_charges_e": {"B": 0.22, "C": -1.16, "H": -0.16}}, "run_times": ["r²SCAN+rVV10 relaxation, perturbation theory with a field and Allen–Feldman sums in our DFT code, 3 runs (106 to 108 atoms): 377 to 419 s each on 16 vCPUs (AMD EPYC).", "r²SCAN+rVV10 relaxation, perturbation theory and Allen–Feldman sums in our DFT code, 3 runs (106 to 108 atoms): 287 to 633 s each on 16 vCPUs (AMD EPYC, Intel Xeon)."]}